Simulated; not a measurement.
{"formula": "V2C", "space_group": "P-3m1", "property": "core-level shift in X-ray photoemission", "of": {"line": "V 2p", "reference": "vanadium, in space group 229"}, "method": {"name": "r²SCAN without spin–orbit coupling, with a core electron lifted to the Fermi level on one atom in a supercell of 54 atoms, and the valence electrons relaxed (ΔSCF). Our own script subtracts the reference crystal's result", "program": "VASP 6.6.1", "known_error": "In our tests on 43 lines of metals it missed the measured shifts by 0.3 eV on average, and Pd's and Pt's in intermetallics were about 0.6 too high."}, "notes": ["A positive shift is a higher binding energy than the reference's. The initial-state part is from the level's depth in the ground state, and the screening part is positive where the hole is screened less well than in the reference. Satellites, vibrations and surfaces are left out.", "The level's depth is from the crystal's own cell, and the screening part from two runs of the supercell with the same settings, with the hole and without. There the hole's atom is a species of its own, and the others may have softer PAW files.", "The reference was calculated at its measured structure.", "The remaining notes are on the crystal's structure and ground state.", "A real form can lie above another if it is made at high pressure or temperature. DFT can also misrank two forms, as r²SCAN puts rutile above anatase, and hcp Co above bcc."], "caution": "The crystal's structure or ground state is in some doubt; see the notes after the results.", "structure": {"cell": {"a": 2.877, "c": 4.502}, "sites": [["V", "2d", "1/3", "2/3", 0.2543], ["C", "1a", 0, 0, 0]], "relaxed_in": "r²SCAN", "starting_structure": "a calculated one from the Materials Project"}, "values": {"binding_energy_from_the_fermi_level_eV": 512.9, "binding_energy_shift_eV": 0.8, "initial_state_part_eV": 0.69, "screening_part_eV": 0.11, "counted_from": "the Fermi level", "reference_counted_from": "the Fermi level"}, "ground_state": {"method": "r²SCAN", "program": "our DFT code", "energy_above_hull_meV_per_atom": 12, "magnetic_order": "none"}, "notes_on_the_results": {"notes": ["The remaining notes are on the crystal's structure and ground state.", "The crystal lies 12 meV per atom above another structure of this formula, one built by analogy with a form of Nb₂C, in space group Pnma."]}, "run_times": {"this_property": ["VASP, r²SCAN ground state with its core levels, 2 runs: 14 s (1 atom, 25×25×25 k-mesh) and 39 s (3 atoms, 7,935 k-points) on 16 vCPUs.", "VASP, r²SCAN ΔSCF core-level binding energy from a ground state and a core-hole run, 2 runs (4×4×4 k-mesh): 2.9 min (27 atoms) and 16 min (54 atoms) on 16 vCPUs.", "Together these used 5.2 vCPU-hours.", "Its runs, timed or not, include those on its reference."]}}